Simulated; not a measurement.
{"formula": "ErCo3P2", "space_group": "Pmmn", "property": "relaxed structure and formation energy", "method": {"name": "r²SCAN", "program": "our DFT code", "known_error": "On magnetic metals in our tests, it missed measured formation enthalpies by 0.08 eV per atom and volumes by 2% on average. Its competing phases and elements may have used any of our builds. Put on one zero, their energies agreed within 0.13 meV per atom in nine of ten, but about one magnetic run in fifty ended in another state."}, "notes": ["A learned potential took the relaxation's first steps, and DFT finished it. No distortion of lower symmetry was looked for, except any that an order of spins or orbitals brings, so the crystal may be unstable against one.", "The hull is built from a list of measured and predicted phases of these elements, in the same method. Most of those were relaxed by a learned potential and then loosely by DFT, which in a few left the potential's cell as it was.", "The states at the Fermi level are averaged over about 0.1 eV.", "A label such as Er1 counts that element's sites, in the structure's order.", "Our list of phases has no other structure of this formula, so none was compared.", "Er is calculated as trivalent, with its 4f electrons held in the core, so their moment and levels are left out. Its PAW file is pslibrary's, regenerated with an added f projector that was set by agreement with VASP.", "Holding 4f in the core leaves false steps in formation energy from one lanthanide to the next. The energy above the hull mostly cancels these steps. r²SCAN puts the magnetic metals Cr, Fe and Co too low in energy beside many of their compounds, so one that has been made can seem unstable, most of all where that element is among its competing phases. In our tests, the formation energies of CoSb, Co₂P, Zr₂Co, HfCo₂, FeGe, FeSi and Cr₃Si lay about 0.1 to 0.2 eV per atom above measured ones, but those of Pt's alloys with Cr or Fe (CrPt₃, FePt, FePt₃ and Fe₃Pt) lay about as far below. A frozen 4f shell overstates the lanthanides' contraction.", "r²SCAN can give a metal moments that are too large, or that the real one lacks, and can choose the wrong order."], "structure": {"origin_choice": 2, "cell": {"a": 3.662, "b": 10.384, "c": 12.048}, "sites": [["Er", "2a", 0.25, 0.25, 0.0217], ["Er", "4e", 0.25, 0.0678, 0.294], ["Co", "2a", 0.25, 0.25, 0.487], ["Co", "2b", 0.25, 0.75, 0.3442], ["Co", "2b", 0.25, 0.75, 0.7968], ["Co", "4e", 0.25, 0.1295, 0.7903], ["Co", "4e", 0.25, 0.5467, 0.0691], ["Co", "4e", 0.25, 0.5832, 0.5051], ["P", "2b", 0.25, 0.75, 0.1557], ["P", "2b", 0.25, 0.75, 0.6184], ["P", "4e", 0.25, 0.0959, 0.607], ["P", "4e", 0.25, 0.5613, 0.8843]], "relaxed_in": "r²SCAN", "before_relaxation": {"source": "a calculated one from the Materials Project", "space_group": "Pmmn", "origin_choice": 2, "cell": {"a": 3.667, "b": 10.495, "c": 12.144}, "sites": [["Er", "2a", 0.25, 0.25, 0.022], ["Er", "4e", 0.25, 0.0669, 0.294], ["Co", "2a", 0.25, 0.25, 0.4856], ["Co", "2b", 0.25, 0.75, 0.3419], ["Co", "2b", 0.25, 0.75, 0.7972], ["Co", "4e", 0.25, 0.1286, 0.7907], ["Co", "4e", 0.25, 0.5467, 0.0692], ["Co", "4e", 0.25, 0.5834, 0.5056], ["P", "2b", 0.25, 0.75, 0.156], ["P", "2b", 0.25, 0.75, 0.619], ["P", "4e", 0.25, 0.0973, 0.607], ["P", "4e", 0.25, 0.5623, 0.8835]]}}, "values": {"formation_energy_eV_per_atom": -0.911, "energy_above_hull_meV_per_atom": 1, "band_gap_eV": 0.0, "states_at_fermi_level_per_eV_per_atom": 0.43, "unenhanced_sommerfeld_coefficient_mJ_per_K2_per_mol_of_atoms": 1.01, "density_g_per_cm3": 8.83, "volume_Å3_per_atom": 12.73, "magnetic_order_without_4f_moments": "ferromagnetic", "kind_of_order_is_decided_in_this_method": true, "net_moment_without_4f_moments_μB_per_formula_unit": 1.1, "dimensions_of_bonding": 3, "is_polar": false, "nearest_neighbours_Å": {"Co–P": 2.15, "Er–P": 2.77}, "neighbours": {"Er1": "6 P (2 at 2.82 and 4 at 2.91 Å), 10 Co at 2.85 to 3.13 Å and 2 Er at 3.66 Å [ErP₆ trigonal prism; 2 more P at 3.63 Å]", "Er2": "6 P (2 at 2.77, 2 at 2.82 and 2 at 2.84 Å), 10 Co at 2.85 to 3.35 Å and 2 Er at 3.66 Å [ErP₆ trigonal prism; 2 more P at 3.70 to 3.78 Å]", "Co1": "4 P (2 at 2.16 and 2 at 2.23 Å), 6 Co (4 at 2.52 and 2 at 2.74 Å) and 2 Er at 3.00 Å [CoP₄ tetrahedron, angles 96 to 112°]", "Co2": "5 P (1 at 2.27 and 4 at 2.50 Å) and 8 Co (2 at 2.60, 2 at 2.74 and 4 at 2.75 Å)", "Co3": "3 P (1 at 2.15 and 2 at 2.22 Å) and 6 Er at 2.85 Å [CoP₃ trigonal plane]", "Co4": "4 P (1 at 2.24, 1 at 2.28 and 2 at 2.31 Å), 5 Co (1 at 2.50, 2 at 2.64 and 2 at 2.75 Å) and 3 Er (2 at 2.93 and 1 at 3.06 Å) [CoP₄ tetrahedron, angles 105 to 111°]", "Co5": "4 P (2 at 2.22, 1 at 2.23 and 1 at 2.35 Å), 4 Co (2 at 2.64 and 2 at 2.66 Å) and 4 Er (1 at 2.96, 2 at 3.00 and 1 at 3.13 Å) [CoP₄ tetrahedron]", "Co6": "4 P (1 at 2.21, 1 at 2.23 and 2 at 2.28 Å), 5 Co (4 at 2.52 and 1 at 2.60 Å) and 3 Er (1 at 2.99 and 2 at 3.04 Å) [CoP₄ tetrahedron]", "P1 and P3": "7 Co at 2.16 to 2.50 Å and 2 Er at 2.77 to 2.82 Å", "P2": "5 Co (1 at 2.15, 2 at 2.21 and 2 at 2.23 Å) and 4 Er at 2.84 Å", "P4": "5 Co (3 at 2.22, 1 at 2.23 and 1 at 2.28 Å) and 4 Er (2 at 2.82 and 2 at 2.91 Å)"}, "lowest_mixture_of_other_formulas": [{"formula": "Er5Co19P12", "space_group": "P-62m", "share_of_atoms": 0.857, "formation_energy_eV_per_atom": -0.856, "structure_is_from": "the Materials Project"}, {"formula": "ErP", "space_group": "Fm-3m", "share_of_atoms": 0.095, "formation_energy_eV_per_atom": -1.871, "structure_is_from": "the Materials Project"}, {"formula": "Co", "share_of_atoms": 0.048}], "energy_above_that_mixture_meV_per_atom": 1}, "notes_on_the_results": {"notes": ["Through its 6 P, each Er shares faces with 2 Er, edges with 2 Er and 10 Co, and corners with 4 Er (Er–P–Er 133 to 136°) and 14 Co. Through its 3 to 5 P, each Co shares edges with 2 to 6 Er and 0 to 10 Co, and corners with 0 to 8 Er and 8 to 12 Co (Co–P–Co 103 to 147°).", "The formation energy is relative to hcp Er (taken without spin, though weak 5d moments would lower that metal by about 20 meV per atom in r²SCAN with 4f frozen), ferromagnetic fcc Co (lower in r²SCAN than its usual form) and black P (measured enthalpies usually start from red P or else from white P, which lies higher).", "The relaxed crystal is itself among the listed phases, one from the Materials Project, and the Materials Project or the COD lists a sample in its space group."]}, "run_times": {"relaxation_and_ground_state": ["The learned potential PET-OMat, first guess at the structure, which DFT may not use (36 atoms): 9 s on 4 vCPUs (AMD EPYC).", "Our DFT code, r²SCAN single point, 31 runs: from 17 s (36 atoms, 108 k-points, light settings) to 10 min (144 atoms, 24 k-points, spin-polarised, light settings) on 16 vCPUs (AMD EPYC), summing to 53 min.", "Our DFT code, r²SCAN relaxation (36 atoms, 90 k-points, spin-polarised, 5 steps): 72 s on 16 vCPUs (AMD EPYC).", "Our DFT code, r²SCAN single point with band energies (36 atoms, 224 k-points, bands at 117 k-points, spin-polarised): 2.9 min on 16 vCPUs (AMD EPYC).", "Together these used 15 vCPU-hours."]}}